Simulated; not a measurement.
{"formula": "AuAsSe", "space_group": "Cm", "property": "phonon spectrum", "method": {"name": "harmonic phonons by finite displacements in r²SCAN+rVV10", "program": "The DFT code for the forces and phonopy 4.13 for the interpolation, with our own scripts for the force constants and sums", "known_error": "In our tests on crystals that r²SCAN makes metals without moments, the entropy at 298 K was typically 2% from the measured one and at worst 13% too low (13 crystals), the highest optical frequency at Γ, without any longitudinal shift, typically 4% and at worst 14% (14), and the zone's boundary wasn't tested."}, "notes": ["The force constants are from frozen waves at 6 distinct wavevectors, on a superlattice that is at least 7 Å across.", "The electrons are smeared by 0.15 eV, which weakens any anomaly that comes from the Fermi surface.", "The sums over the modes are given whether or not the crystal survives to each temperature, and leave out anharmonicity, thermal expansion and the electrons' part.", "The k-points can move a metal's low modes far: in our tests a denser mesh raised one by half in one metal, and made a large imaginary one real in another.", "An instability that the Fermi surface causes between the calculated wavevectors could be missed, as could a weak one to a uniform strain.", "The Debye temperature is that of a Debye spectrum with the same mean frequency, and can lie far from the usual one, which rests on the sound waves.", "Wavevectors q are in the reciprocal axes of the conventional cell.", "The values leave out spin–orbit coupling.", "The remaining notes are on the crystal's structure and ground state.", "The crystal lies 43 meV per atom above another structure of this formula, one from our own calculations in space group Pbca."], "caution": "Some of these results are doubtful; see the notes after them.", "structure": {"cell": {"a": 7.822, "b": 3.781, "c": 4.56, "beta": 93.5}, "sites": [["Au", "2a", 0, 0, 0], ["As", "2a", 0.3851, 0, 0.2935], ["Se", "2a", 0.6109, 0, 0.6789]], "relaxed_in": "r²SCAN+rVV10", "starting_structure": "a calculated one from the Alexandria database"}, "values": {"has_imaginary_modes": false, "highest_frequency_cm-1": 252, "optical_frequencies_at_gamma_cm-1": [104, 151, 165, 195, 201, 225], "frequencies_at_zone_boundary_cm-1": {"q = (1, 0, 0)": [29, 31, 59, 120, 156, 168, 204, 206, 226], "q = (1, 0, 1/2)": [37, 54, 57, 86, 142, 167, 206, 211, 252], "q = (0, 0, 1/2)": [41, 53, 63, 97, 144, 168, 211, 211, 245], "q = (1/2, 1/2, 0)": [63, 66, 98, 104, 140, 174, 199, 215, 243], "q = (1/2, 1/2, 1/2)": [68, 73, 93, 97, 148, 183, 190, 208, 227]}, "dispersion_cm-1": {"(ζ, 0, 0)": {"ζ = 0": [0, 0, 0, 104, 151, 165, 195, 201, 225], "ζ = 1/4*": [10, 12, 25, 106, 152, 165, 197, 202, 225], "ζ = 1/2*": [21, 21, 43, 111, 153, 166, 200, 204, 225], "ζ = 3/4*": [27, 28, 55, 117, 155, 168, 203, 205, 225], "ζ = 1": [29, 31, 59, 120, 156, 168, 204, 206, 226]}, "(0, ζ, 0)": {"ζ = 0": [0, 0, 0, 104, 151, 165, 195, 201, 225], "ζ = 1/4*": [18, 52, 75, 95, 158, 164, 200, 202, 233], "ζ = 1/2*": [59, 70, 99, 103, 140, 174, 199, 216, 243], "ζ = 3/4*": [50, 65, 76, 104, 162, 172, 202, 206, 234], "ζ = 1": [29, 31, 59, 120, 156, 168, 204, 206, 226]}, "(0, 0, ζ)": {"ζ = 0": [0, 0, 0, 104, 151, 165, 195, 201, 225], "ζ = 1/8*": [10, 20, 33, 100, 150, 166, 198, 202, 228], "ζ = 1/4*": [22, 37, 59, 92, 147, 167, 204, 206, 236], "ζ = 3/8*": [34, 49, 66, 93, 145, 168, 209, 209, 243], "ζ = 1/2": [41, 53, 63, 97, 144, 168, 211, 211, 245]}}, "density_of_states": {"bin_width_cm-1": 20, "percent_of_modes": [1, 5, 10, 12, 14, 3, 0, 11, 11, 6, 17, 9, 3]}, "mean_frequency_cm-1": 138, "mean_frequency_by_element_cm-1": {"Au": 100, "As": 165, "Se": 151}, "debye_temperature_of_the_mean_frequency_K": 265, "widest_gap_cm-1": 20, "branch_groups": [{"branches": 4, "range_cm-1": [0, 120], "kinetic_energy_percent": {"Au": 57, "Se": 23, "As": 21}}, {"branches": 2, "range_cm-1": [140, 184], "kinetic_energy_percent": {"Se": 65, "As": 30}}, {"branches": 2, "range_cm-1": [190, 216], "kinetic_energy_percent": {"As": 52, "Au": 31, "Se": 16}}, {"branches": 1, "range_cm-1": [225, 252], "kinetic_energy_percent": {"As": 53, "Se": 46}}], "zero_point_energy_meV_per_atom": 25.7, "vibrational_free_energy_meV_per_atom": {"50 K": 25, "100 K": 19, "200 K": -6, "298 K": -42, "600 K": -195, "1000 K": -458}, "vibrational_entropy_J_per_K_mol_atoms": {"50 K": 6.5, "100 K": 16.0, "200 K": 30.3, "298 K": 39.6, "600 K": 56.6, "1000 K": 69.2}, "isochoric_heat_capacity_J_per_K_mol_atoms": {"50 K": 9.8, "100 K": 17.7, "200 K": 22.6, "298 K": 23.8, "600 K": 24.7, "1000 K": 24.8}, "isochoric_specific_heat_at_298_K_J_per_g_K": 0.204, "mean_on_site_force_constant_N_per_m": {"Au": 157, "As": 137, "Se": 122}, "rms_displacement_along_one_axis_at_298_K_Å": null, "rms_displacement_along_one_axis_at_0_K_Å": null, "rms_displacement_by_axis_at_298_K_Å": null}, "ground_state": {"method": "r²SCAN+rVV10", "program": "dft", "energy_above_hull_meV_per_atom": 43, "magnetic_order": "none"}, "notes_on_the_results": {"notes": ["No mode is imaginary at the wavevectors that were calculated. Between them the interpolation dips to 5i cm⁻¹ in a few modes, which is probably its own error.", "The zone's boundary is listed only where a wave doubles the cell. The softest mode there has 60% of its kinetic energy on Au, 21% on As and 19% on Se, and moves the atoms mostly along b.", "The displacements are unsettled and may be far off, and the sums at 50 to 200 K are less sure than the rest, since they rest on the longest waves, which the interpolation makes too soft.", "The dispersion's lines are in the reciprocal axes of the conventional cell, and run from Γ up to the wave that doubles the primitive cell. A point with * is interpolated, which is least sure for the lowest branches, and can make a real mode imaginary. On a superlattice under 10 Å across, a low mode with * can be off by half or more, as one was in our test of HfVGe. Here the interpolation may well make the lowest modes too soft."]}, "run_times": {"this_property": ["r²SCAN+rVV10 single point, 49 runs: from 10 s (3 atoms, 2,304 k-points) to 73 s (6 atoms, 1,152 k-points) on 16 vCPUs, summing to 31 min.", "phonopy, phonon spectrum and thermal properties from given force constants (3 atoms): 2 s on 4 vCPUs (AMD EPYC).", "phonopy, phonon density of states from given force constants (3 atoms): 2 s on 4 vCPUs (AMD EPYC).", "phonopy, phonon dispersion from given force constants (3 atoms): 2 s on 4 vCPUs (AMD EPYC).", "Together these used 8.3 vCPU-hours."]}}